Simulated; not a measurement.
{"formula": "TiTaNb2", "space_group": "P4/mmm", "property": "relaxed structure and formation energy", "method": {"name": "r²SCAN", "program": "dft", "known_error": "On alloys and other crystals with few anions or none in our tests, it missed measured formation enthalpies by 0.05 eV per atom and volumes by 1.5% on average. Its competing phases and elements may have used any of our builds. Put on one zero, their energies agreed within 0.13 meV per atom in nine of ten, but about one magnetic run in fifty ended in another state."}, "notes": ["A learned potential took the relaxation's first steps, and DFT finished it. No distortion of lower symmetry was looked for, except any that an order of spins or orbitals brings, so the crystal may be unstable against one.", "The values with spin–orbit coupling rest on a further run, with no atom moved and the spins started along c. All the others leave it out.", "The hull is built from a list of measured and predicted phases of these elements, in the same method. Most of those were relaxed by a learned potential and then loosely by DFT, which in a few left the potential's cell as it was.", "In our tests the cohesive energies of 22 transition metals missed by 0.4 eV per atom on average, and a compound carries its elements' errors in proportion.", "The states at the Fermi level are averaged over about 0.1 eV.", "The formation energy is relative to ω-Ti (lower in r²SCAN than its usual form), bcc Ta and bcc Nb.", "r²SCAN can give a metal moments that are too large, or that the real one lacks, and can choose the wrong order."], "caution": "Some of these results are doubtful; see the notes after them.", "structure": {"cell": {"a": 3.314, "c": 6.534}, "sites": [["Ti", "1a", 0, 0, 0], ["Ta", "1b", 0, 0, 0.5], ["Nb", "2h", 0.5, 0.5, 0.254]], "relaxed_in": "r²SCAN", "before_relaxation": {"source": "a calculated one from the Alexandria database", "space_group": "P4/mmm", "cell": {"a": 3.312, "c": 6.543}, "sites": [["Ti", "1a", 0, 0, 0], ["Ta", "1b", 0, 0, 0.5], ["Nb", "2h", 0.5, 0.5, 0.2524]]}}, "values": {"formation_energy_eV_per_atom": 0.052, "energy_above_hull_meV_per_atom": 55, "cohesive_energy_eV_per_atom": 6.32, "band_gap_eV": 0.0, "states_at_fermi_level_per_eV_per_atom": 1.41, "unenhanced_sommerfeld_coefficient_mJ_per_K2_per_mol_of_atoms": 3.31, "density_g_per_cm3": 9.6, "volume_Å3_per_atom": 17.94, "magnetic_order": "antiferromagnetic", "kind_of_order_is_decided_in_this_method": true, "net_moment_μB_per_formula_unit": 0.0, "formation_energy_with_spin_orbit_eV_per_atom": 0.05, "band_gap_with_spin_orbit_eV": 0.0, "states_at_fermi_level_with_spin_orbit_per_eV_per_atom": 1.4, "dimensions_of_bonding": 3, "is_polar": false, "nearest_neighbours_Å": {"Ta–Nb": 2.84, "Ti–Nb": 2.87}, "neighbours": {"Ti": "8 Nb at 2.87 Å, 2 Ta at 3.27 Å and 4 Ti at 3.31 Å", "Ta": "8 Nb at 2.84 Å, 2 Ti at 3.27 Å and 4 Ta at 3.31 Å", "Nb": "4 Ta at 2.84 Å, 4 Ti at 2.87 Å and 6 Nb (1 at 3.21, 4 at 3.31 and 1 at 3.32 Å)"}, "lowest_mixture_of_other_formulas": [{"formula": "Ta2Nb3", "space_group": "C2/m", "share_of_atoms": 0.515, "formation_energy_eV_per_atom": -0.005, "structure_is_by_analogy": true}, {"formula": "Ti", "share_of_atoms": 0.25}, {"formula": "Ta3Nb13", "space_group": "Amm2", "share_of_atoms": 0.235, "formation_energy_eV_per_atom": -0.003, "structure_is_from": "Alexandria"}], "energy_above_that_mixture_meV_per_atom": 55}, "notes_on_the_results": {"notes": ["Another structure of this formula, one from OQMD in space group F-43m, lies 1 meV per atom below the crystal, which counts as a tie, and has nearly the same volume."]}, "run_times": {"relaxation_and_ground_state": ["The learned potential PET-MAD, first guess at the structure, which DFT may not use (4 atoms): 13 s on 4 vCPUs (AMD EPYC).", "r²SCAN single point, 12 runs: from 6 s (4 atoms, 432 k-points, light settings) to 35 s (8 atoms, 256 k-points, spin-polarised, light settings) on 4 vCPUs (Intel Xeon), summing to 2.8 min.", "r²SCAN single point (8 atoms, 1,372 k-points, spin-polarised): 30 s on 16 vCPUs (Intel Xeon).", "r²SCAN relaxation, 4 runs (4 atoms, 512 k-points, spin-polarised): from 66 s (11 steps) to 85 s (7 steps) on 4 vCPUs (Intel Xeon), summing to 4.9 min.", "r²SCAN relaxation, 3 runs: from 11 s (4 atoms, 2,744 k-points, 5 steps) to 39 s (8 atoms, 1,372 k-points, spin-polarised, 4 steps) on 16 vCPUs (Intel Xeon), summing to 65 s.", "r²SCAN single point with band energies (8 atoms, 1,372 k-points, bands at 157 k-points, spin-polarised): 42 s on 16 vCPUs (Intel Xeon).", "r²SCAN single point with density of states (8 atoms, 180 k-points, 1,440-point k-mesh for the density of states, spin-polarised): 9 s on 16 vCPUs (AMD EPYC).", "r²SCAN+SOC single point with density of states (8 atoms, 180 k-points, 1,440-point k-mesh for the density of states): 19 s on 16 vCPUs (AMD EPYC).", "Together these used 75 vCPU-minutes."]}}